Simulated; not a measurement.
{"formula": "Zr8Rh", "space_group": "I4/mmm", "property": "orbital make-up of the electronic states", "method": {"name": "r²SCAN, with Löwdin's projections of the states", "program": "our DFT code", "known_error": "In our tests on 61 crystals, our DFT code and VASP agreed within 0.05 eV on a centre and 1 point on a share nine times in ten, but another choice of orbitals often changes a share by 10 to 60% of itself, and typically moves a centre by 0.1 eV, or by 0.3 for an early metal's d and 0.7 for a metal's p."}, "notes": ["Our DFT code projects the states on free atoms' orbitals, made orthogonal by Löwdin's method, and our own script averages over energy, so counts and shares are approximate.", "A shell's centre is the mean energy of the middle 80% of its filled states, over all its element's atoms, and its marks are the means around their 10% and 90% points. Its count includes its share of the bonds, so a formally empty shell has one too.", "Energies are from the Fermi level, and states are counted down to −12 eV, or −17 for Zr 4d. A shell may have gaps between its marks, so its centre is a mean and needn't be a level. Weight in a distant band can pull a mark far out, and the centre too.", "Densities of states are of both spins, and are converged to about 5%, except beside narrow peaks and in dips. Those at the Fermi level are averaged over about 0.1 eV, so beside a steep edge they take in its tail.", "The rest of the states lies in shells that aren't named, such as most elements' outer s, or in no orbital, as between the atoms. Most metals' empty p shells aren't projected on, so their neighbours' counts and shares take in part of that weight."], "values": {"filled_shells": {"Zr 4d": {"electrons_per_atom": 3.1, "centre_eV": -1.41, "lower_mark_eV": -3.1, "upper_mark_eV": -0.2}, "Rh 4d": {"electrons_per_atom": 8.3, "centre_eV": -2.89, "lower_mark_eV": -3.6, "upper_mark_eV": -1.5}}, "states_at_the_fermi_level_per_eV_per_atom": 1.37, "mean_states_per_eV_per_atom_in_ranges_from_the_fermi_level": {"−1.5 to 0 eV": 1.16, "−0.3 to 0 eV": 1.28, "0 to 0.3 eV": 1.5, "0 to 1.5 eV": 1.13}, "shares_at_the_fermi_level_percent": {"Zr 4d": 84, "Rh 4d": 3, "the rest": 13}, "states_at_the_fermi_level_per_eV_per_atom_of_its_element": {"Zr 4d": 1.3, "Rh 4d": 0.37}}, "structure": {"cell": {"a": 10.842, "c": 3.31}, "sites": [["Zr", "8h", 0.3444, 0.3444, 0], ["Zr", "8i", 0.333, 0, 0], ["Rh", "2a", 0, 0, 0]], "relaxed_in": "r²SCAN", "starting_structure": "a calculated one from the Alexandria database"}, "ground_state": {"method": "r²SCAN", "program": "our DFT code", "energy_above_hull_meV_per_atom": 101, "magnetic_order": "none"}, "notes_on_the_results": {"notes": ["Within 1.5 eV of the Fermi level the density of states, per eV and atom and averaged over about 0.1 eV, is highest (1.52) at +0.15 eV. Within 1.5 eV of the Fermi level it is lowest (0.80) at +1.25 eV."]}, "run_times": {"this_property": ["Our DFT code, r²SCAN single point with density of states (9 atoms, 11×11×11 k-mesh, 21×21×21 k-mesh for the density of states): 56 s on 16 vCPUs (AMD EPYC)."]}}